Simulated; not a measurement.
{"formula": "YSc11", "space_group": "P6/mmm", "property": "orbital make-up of the electronic states", "method": {"name": "r²SCAN, with Löwdin's projections of the states", "program": "our DFT code", "known_error": "In our tests on 61 crystals, our DFT code and VASP agreed within 0.05 eV on a centre and 1 point on a share nine times in ten, but another choice of orbitals often changes a share by 10 to 60% of itself, and typically moves a centre by 0.1 eV, or by 0.3 for an early metal's d and 0.7 for a metal's p."}, "notes": ["Our DFT code projects the states on free atoms' orbitals, made orthogonal by Löwdin's method, and our own script averages over energy, so counts and shares are approximate.", "A shell's centre is the mean energy of the middle 80% of its filled states, over all its element's atoms, and its marks are the means around their 10% and 90% points. Its count includes its share of the bonds, so a formally empty shell has one too.", "Energies are from the Fermi level, and states are counted down to −17 eV. A shell may have gaps between its marks, so its centre is a mean and needn't be a level. Weight in a distant band can pull a mark far out, and the centre too.", "Densities of states are of both spins, and are converged to about 5%, except beside narrow peaks and in dips. Those at the Fermi level are averaged over about 0.1 eV, so beside a steep edge they take in its tail.", "The rest of the states lies in shells that aren't named, such as most elements' outer s, or in no orbital, as between the atoms. Most metals' empty p shells aren't projected on, so their neighbours' counts and shares take in part of that weight.", "The d shells of Y and Sc are wide enough to take in part of the neighbours' states, so their weight in the filled states and at the Fermi level can be too high."], "caution": "The crystal's structure or ground state is in some doubt; see the notes after the results.", "structure": {"cell": {"a": 10.524, "c": 3.241}, "sites": [["Y", "1a", 0, 0, 0], ["Sc", "2c", "1/3", "2/3", 0], ["Sc", "3f", 0.5, 0, 0], ["Sc", "6m", 0.1781, 0.3562, 0.5]], "relaxed_in": "r²SCAN", "starting_structure": "a calculated one from the Alexandria database"}, "values": {"filled_shells": {"Y 4d": {"electrons_per_atom": 2.1, "centre_eV": -1.05, "lower_mark_eV": -2.2, "upper_mark_eV": -0.3}, "Sc 3d": {"electrons_per_atom": 1.8, "centre_eV": -0.85, "lower_mark_eV": -2.0, "upper_mark_eV": -0.2}}, "states_at_the_fermi_level_per_eV_per_atom": 1.04, "mean_states_per_eV_per_atom_in_ranges_from_the_fermi_level": {"−1.5 to 0 eV": 1.24, "−0.3 to 0 eV": 1.17, "0 to 0.3 eV": 1.17, "0 to 1.5 eV": 1.54}, "shares_at_the_fermi_level_percent": {"Sc 3d": 78, "Y 4d": 8, "the rest": 14}, "states_at_the_fermi_level_per_eV_per_atom_of_its_element": {"Y 4d": 1.04, "Sc 3d": 0.88}}, "ground_state": {"method": "r²SCAN", "program": "our DFT code", "energy_above_hull_meV_per_atom": 65, "magnetic_order": "ferromagnetic", "kind_of_order_is_decided_in_this_method": false}, "notes_on_the_results": {"notes": ["Within 1.5 eV of the Fermi level the density of states, per eV and atom and averaged over about 0.1 eV, is highest (2.01) at the upper end of that range. Within 1.5 eV of the Fermi level it is lowest (0.78) at the lower end of that range.", "The remaining notes are on the crystal's structure and ground state.", "The magnetic order is undecided, since the lowest states are too close to rank with confidence. DFT often gives a metal weak moments that the real one lacks, so this one's may not be real."]}, "run_times": {"this_property": ["Our DFT code, r²SCAN single point with density of states, 2 runs (12 atoms, 176 k-points, 1,280-point k-mesh for the density of states, spin-polarised): 50 s to 1.7 min each on 16 vCPUs (AMD EPYC)."]}}